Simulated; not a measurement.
{"formula": "C16H12ClNO2S", "space_group": "Cc", "property": "spin–orbit splittings at the band edges", "method": {"name": "r²SCAN with spin–orbit coupling", "program": "dft", "known_error": "In our tests on 11 semiconductors with no atom heavier than tellurium, r²SCAN's split-off energies were typically 5% under the measured ones (in Carrier and Wei, arXiv:cond-mat/0403409), while its gaps are usually too narrow, and its spin splittings have had only one test against measurement (Sakano et al., arXiv:1205.3005)."}, "notes": ["The bands, and so the gap, were made self-consistent with spin–orbit coupling, with no atom moved.", "Coordinates of k are in the reciprocal axes of the conventional cell."], "caution": "The crystal's structure or ground state is in some doubt; see the notes after the results.", "values": {"r²SCAN_gap_without_the_coupling_eV": 1.42, "r²SCAN_gap_with_the_coupling_eV": 1.42, "valence_top_at": "near k = (0.03, 0.47, 0)", "conduction_bottom_at": "zone-boundary point k = (1, 0, 0)", "valence_spin_splitting_meV": 0, "conduction_spin_splitting_meV": 0, "conduction_spin_splitting_coefficient_α_eV_Å": "under 0.05"}, "structure": {"cell": {"a": 23.927, "b": 4.102, "c": 13.991, "beta": 89.79}, "sites": [["C", "4a", 0, 0.0142, 0], ["C", "4a", 0.005, 0.2313, 0.6564], ["C", "4a", 0.0295, 0.1648, 0.5676], ["C", "4a", 0.0352, 0.425, 0.7273], ["C", "4a", 0.0866, 0.2821, 0.5441], ["C", "4a", 0.0927, 0.4434, 0.2017], ["C", "4a", 0.1156, 0.4758, 0.6141], ["C", "4a", 0.1661, 0.0946, 0.2833], ["C", "4a", 0.2124, 0.3217, 0.3201], ["C", "4a", 0.2643, 0.144, 0.3462], ["C", "4a", 0.2801, 0.0375, 0.4349], ["C", "4a", 0.3327, 0.1205, 0.9353], ["C", "4a", 0.357, 0.133, 0.8466], ["C", "4a", 0.4221, 0.4409, 0.6095], ["C", "4a", 0.4465, 0.3744, 0.5209], ["C", "4a", 0.4513, 0.3811, 0.1772], ["H", "4a", 0.0193, 0.0671, 0.9316], ["H", "4a", 0.0893, 0.2647, 0.3328], ["H", "4a", 0.1585, 0.0932, 0.8368], ["H", "4a", 0.1786, -0.0214, 0.2166], ["H", "4a", 0.1967, 0.4437, 0.3841], ["H", "4a", 0.2213, 0.4936, 0.7661], ["H", "4a", 0.2546, 0.0791, 0.4978], ["H", "4a", 0.3522, 0.2198, 0.9986], ["H", "4a", 0.3801, 0.355, 0.6252], ["H", "4a", 0.3971, 0.2331, 0.8266], ["H", "4a", 0.4237, 0.2352, 0.468], ["H", "4a", 0.4331, 0.3237, 0.2463], ["O", "4a", 0.0158, 0.4878, 0.8062], ["O", "4a", 0.108, 0.2126, 0.4664], ["N", "4a", 0.113, 0.2601, 0.2719], ["S", "4a", 0.3149, 0.0468, 0.2627], ["Cl", "4a", 0.182, 0.402, 0.0793]], "relaxed_in": "r²SCAN+rVV10", "starting_structure": "a measured one from the Crystallography Open Database"}, "ground_state": {"method": "r²SCAN+rVV10", "program": "dft", "energy_above_hull_meV_per_atom": 259, "magnetic_order": "none"}, "notes_on_the_results": {"notes": ["Without the coupling, neither edge is a threefold level that lies clear of the other bands, so no split-off energy is given.", "Spins at the valence edge: the band's two branches lie within 1 meV of each other. The edge lies 0.131 Å⁻¹ from the zone-boundary point k = (0.5, 0.5, 0), where time reversal makes them meet, and 3.2 meV higher than the band there. That is more than the splitting, so the edge has been moved by something else, and no linear coefficient describes it.", "Spins at the conduction edge: the band's two branches lie within 1 meV of each other. Near the zone-boundary point k = (1, 0, 0) they have no splitting that is linear in k, or one with a coefficient under 0.05 eV Å.", "The remaining notes are on the crystal's structure and ground state.", "In our tests on crystals of molecules, so narrow a gap in r²SCAN+rVV10 was typically 25 to 40% narrower than HSE06's, which may itself be too narrow."]}, "run_times": {"this_property": ["r²SCAN single point, 2 runs (66 atoms): 26 s (20 k-points) and 40 s (81 k-points) on 16 vCPUs (Intel Xeon).", "r²SCAN single point with band energies, 2 runs (66 atoms, 20 k-points): 42 s (bands at 27 k-points) and 53 s (bands at 31 k-points) on 16 vCPUs (Intel Xeon).", "r²SCAN+SOC single point with band energies (66 atoms, 20 k-points, with a search for the band edges over many further k-points): 6.2 min on 16 vCPUs (Intel Xeon).", "Together these used 2.4 vCPU-hours."]}}